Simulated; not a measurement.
{"formula": "KGdTe2", "space_group": "R-3m", "property": "Mössbauer parameters", "of": {"nucleus": "155Gd"}, "method": {"name": "r²SCAN+rVV10", "program": "dft", "known_error": "In our tests its isomer shifts missed 17 measured ones by 0.02 mm/s on average, of a range of 0.7."}, "notes": ["The parameters are for atoms at rest. Velocities are for the γ ray of 86.5 keV. The coupling is eQVzz, for the ground level's tabulated quadrupole moment Q of +1270 mb (Stone, IAEA, INDC(NDS)-0833, 2021).", "The isomer shift is against a source in SmPd₃, from the density at the nucleus by a straight line that is fitted to the measured shifts of 17 sites. Thirteen of those sites are in closely related silicides, and none is in an oxide. In our tests on three metals, Vzz was 0.4 to 1.6 times the measured one.", "Spin–orbit coupling is left out, which can move the gradients at and beside Gd and Te. In our tests it moved some heavy elements' by next to nothing, and Bi's in Bi₂Se₃ by over half.", "The gradients are those of the magnetic state, whose order, uneven filling of the orbitals or slight distortion can give a site a gradient or an asymmetry that the structure's symmetry forbids.", "The remaining notes are on the crystal's structure and ground state.", "The gap in r²SCAN+rVV10 is typically 20 to 30% too narrow, by our tests.", "With spin–orbit coupling a gap in r²SCAN+rVV10 is usually too narrow, so it needn't be nearer the real one than the gap without.", "r²SCAN+rVV10 can choose the wrong magnetic order, or give one to a crystal that really has none."], "structure": {"cell": {"a": 4.501, "c": 24.287}, "sites": [["K", "3a", 0, 0, 0], ["Gd", "3b", 0, 0, 0.5], ["Te", "6c", 0, 0, 0.2378]], "relaxed_in": "r²SCAN+rVV10", "starting_structure": "a measured one from the Crystallography Open Database"}, "values": {"sites": {"Gd": {"isomer_shift_mm_per_s": 0.54, "quadrupole_coupling_mm_per_s": 0.24, "Vzz_1e21_V_per_m2": 0.54, "asymmetry": 0.13, "Vzz_axis": "along c"}}}, "ground_state": {"method": "r²SCAN+rVV10", "program": "dft", "energy_above_hull_meV_per_atom": 0, "magnetic_order": "antiferromagnetic"}, "notes_on_the_results": {"notes": ["No hyperfine field is given, since in our tests at Eu and Gd its contact part was 3 to 8 times the whole measured field."]}, "run_times": {"this_property": ["r²SCAN+rVV10 single point with electric field gradients (8 atoms, 128 k-points, spin-polarised): 16 s on 16 vCPUs (AMD EPYC)."]}}